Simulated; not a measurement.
{"material": "amorphous SiO₂/largely crystalline HfO₂ with an oxide layer of 50% Lu and 50% Yb", "family": "dipole layers between amorphous silica and largely crystalline hafnia", "design": {"dopant": "Lu", "codopant": "Yb", "share": 50}, "added_cations_1e14_per_cm2": {"Lu": 3.63, "Yb": 3.63}, "method": "Learned potentials made this structure. NEP89 quenched the two films, and PET-MAD relaxed them, and then, with every mass set to 25 u, melted the middle of the stack at 5000 K, held it at 3200 K for 4.5 ps, cooled it to 1400 K in 9 ps and then to 100 K, and relaxed it. r²SCAN in VASP at 420 eV (PAW, Γ point, dipole correction) then relaxed it for up to 12 steps, towards 0.12 eV/Å. Atoms tagged 0 stayed where the potentials put them, and those tagged 2 moved as one body. A threshold shift is the vacuum step of a blank, which is the same stack with a layer of HfO₂, less this stack's. The learned potential is poor for open 4f shells, so it melted Lu in place of Yb, and only the DFT relaxation tells the two apart. There Yb is trivalent, with its 4f electrons held in the core, so their levels are left out of the gap. Our DFT code has no PAW file of Eu, Gd or Yb with 4f in the core, so VASP calculated these cells. The undoped ones are our DFT code's.", "check_against_measurements": "This method missed its check: for six elements, differences between mean shifts were 0.32 V off, where 0.25 was allowed and predicting no change gives 0.44. That supports a large change's direction, and not its size. The other quantities are unchecked. No measured shift was compared for Lu. No measured shift was compared for Yb.", "limits": "There is no silicon channel, gate metal or fixed charge, and the layer was put at the interface by hand. The potentials have no explicit long-range electrostatics. PET-MAD's energies favour large dipoles more than r²SCAN's do, so it probably exaggerates differences between layers. The slab's free faces can set its gap. The melt's height is fixed by an assumed volume for each oxide, which the added thickness mostly repeats.", "note": "This is one small glass. Its step scatters from glass to glass by 0.6 to 1.2 V, depending on the layer, so only the mean of many is a prediction. A state's shares are of its weight inside VASP's PAW spheres, and another division would give other shares.", "zero_of_the_shifts": "The blank only adds HfO₂ to HfO₂, which should shift nothing, yet its vacuum step lies 0.26 ± 0.05 V from that of the stack with no layer, for an unknown cause. So the zero of these shifts is unsure by about that much, and those from the blank were mostly more negative than the measured ones.", "threshold_shift_of_all_cells_V": {"mean": -0.288, "standard_error": 0.083, "cells": 128, "mean_from_the_stack_with_no_layer": -0.023}, "r2SCAN": {"vacuum_step_hafnia_less_silica_eV": -2.279, "slab_gap_eV": 3.906, "highest_filled_state_shares": {"Si": 0.01, "O": 0.92, "Hf": 0.0, "Yb": 0.06, "Lu": 0.01}, "lowest_empty_state_shares": {"Si": 0.0, "O": 0.13, "Hf": 0.86, "Yb": 0.0, "Lu": 0.0}, "threshold_shift_V": 0.906, "largest_force_left_eV_per_angstrom": 0.264, "dopants": {"Lu": {"effective_coordination_number": 5.14, "oxygen_bond_angstrom": 2.194, "share_of_its_oxygens_on_Si": 0.59, "share_of_its_oxygens_on_Hf": 0.68}, "Yb": {"effective_coordination_number": 5.4, "oxygen_bond_angstrom": 2.192, "share_of_its_oxygens_on_Si": 0.58, "share_of_its_oxygens_on_Hf": 0.53}}, "Si_O_Si_bridges": 36, "oxygens_on_one_Si": 24, "O_O_bonds": 0}, "structure_from_the_learned_potentials": {"cell_angstrom": [10.5, 10.5, 29.0], "elements": "Si Si Si O Si O Si O O O O Si Si Si Si O O Si O Si Si O O Si O Si O O Si O O Si O Si O Si Si O Si Si Si O O O O O O O O Si O O O O Si O O O O O O O O O O O O O O O O O O Hf Hf O O O O O O O O O Hf O O O O O O O O Hf O O O Hf O Hf O O Hf O Hf Hf Hf O O O Hf O O Hf Hf O O Hf O O Hf Hf O O O Hf Hf O O Hf Hf O Hf O O O O Hf Hf O O Hf O O O O Yb Yb O Lu Yb O O O O O O O O Lu O Lu Yb Lu", "tags": "10111100011101110101110110100110100001000111000001010100100100000101011121111211211122212221211122121122112222222211222211212111121121211212122111111111111111111111", "positions_angstrom": [[0.848, 9.068, 11.446], [4.583, 10.281, 6.124], [4.142, 5.673, 13.351], [8.922, 2.251, 11.96], [4.494, 6.226, 10.447], [8.358, 3.93, 10.051], [7.96, 3.932, 8.51], [3.571, 0.845, 5.367], [2.392, 4.998, 7.629], [0.438, 2.296, 15.744], [5.724, 6.912, 9.651], [9.609, 5.437, 15.088], [2.43, 1.911, 5.884], [4.311, 3.511, 16.53], [4.935, 3.069, 10.44], [4.239, 0.262, 13.016], [4.439, 0.126, 7.727], [1.273, 1.172, 14.93], [9.932, 1.533, 7.383], [7.874, 3.438, 11.502], [7.43, 9.904, 13.703], [5.174, 4.453, 13.731], [4.771, 2.489, 8.905], [9.192, 0.736, 11.4], [3.939, 2.573, 11.604], [3.667, 1.329, 8.529], [3.09, 6.529, 9.748], [2.744, 3.464, 5.455], [8.448, 7.494, 6.681], [4.7, 5.034, 20.042], [0.262, 0.177, 11.522], [3.612, 7.319, 6.412], [0.451, 8.614, 9.959], [7.721, 10.218, 5.943], [0.664, 5.128, 5.763], [2.115, 6.365, 8.46], [6.062, 6.389, 8.15], [6.376, 2.692, 11.287], [2.249, 4.91, 6.004], [8.604, 1.15, 8.236], [9.87, 1.815, 5.779], [4.918, 2.288, 15.619], [9.027, 6.846, 10.456], [4.566, 6.834, 14.418], [9.361, 3.34, 5.442], [0.924, 1.578, 5.314], [7.606, 2.42, 8.052], [9.434, 7.773, 7.959], [8.337, 8.736, 5.641], [10.058, 7.363, 9.375], [4.711, 6.505, 7.29], [4.61, 9.443, 15.368], [7.852, 10.403, 7.556], [9.42, 7.018, 14.615], [9.651, 4.77, 6.185], [9.295, 4.494, 7.758], [0.648, 6.213, 9.058], [6.132, 10.405, 5.598], [3.072, 6.178, 5.355], [7.766, 4.704, 12.446], [4.128, 8.732, 5.825], [7.008, 7.414, 7.375], [8.808, 6.131, 5.851], [6.715, 4.896, 8.14], [2.352, 7.602, 7.421], [8.281, 10.266, 12.332], [8.712, 0.802, 5.2], [8.866, 0.78, 9.803], [2.51, 1.845, 7.511], [4.457, 6.702, 12.006], [4.84, 4.659, 10.386], [2.07, 1.999, 13.765], [8.61, 1.681, 23.727], [5.986, 3.977, 18.851], [5.589, 0.432, 16.21], [4.361, 10.443, 17.73], [7.264, 2.459, 19.083], [8.579, 3.432, 21.772], [2.386, 4.889, 19.008], [0.402, 5.3, 16.049], [0.925, 8.667, 23.8], [4.251, 8.648, 20.12], [7.481, 5.192, 19.188], [7.173, 0.002, 17.254], [4.734, 5.17, 22.257], [8.613, 8.674, 23.736], [8.577, 10.421, 21.78], [9.677, 10.288, 17.998], [5.854, 3.423, 21.96], [3.364, 1.674, 23.739], [8.582, 6.932, 21.771], [6.66, 0.746, 14.313], [0.609, 6.926, 21.971], [3.083, 3.213, 19.738], [4.262, 2.939, 18.069], [6.727, 7.515, 16.414], [3.365, 8.665, 23.727], [7.323, 6.923, 23.353], [9.85, 5.295, 20.115], [9.99, 5.178, 22.258], [0.821, 8.447, 16.547], [9.678, 1.634, 20.136], [7.318, 3.427, 23.353], [3.33, 6.903, 21.779], [3.366, 6.826, 19.44], [2.94, 9.064, 16.56], [9.99, 8.673, 22.27], [3.324, 10.426, 21.782], [3.325, 3.414, 21.773], [3.363, 5.161, 23.733], [9.99, 1.675, 22.265], [0.923, 1.676, 23.795], [0.92, 5.176, 23.791], [7.321, 10.425, 23.361], [0.346, 8.589, 14.563], [2.645, 5.194, 13.21], [0.602, 3.425, 21.974], [2.074, 10.421, 23.37], [6.174, 8.671, 23.784], [0.603, 10.423, 21.987], [8.356, 7.016, 19.688], [4.216, 8.784, 13.431], [6.169, 5.174, 23.782], [10.286, 3.411, 18.213], [8.61, 5.182, 23.724], [0.369, 8.676, 18.556], [3.565, 0.006, 19.571], [2.992, 4.158, 16.036], [8.448, 9.382, 14.908], [2.073, 6.917, 23.364], [8.067, 8.71, 16.863], [2.019, 9.753, 18.503], [4.733, 1.675, 22.263], [5.577, 4.547, 16.906], [6.171, 1.68, 23.786], [1.435, 7.167, 19.304], [4.58, 1.716, 20.197], [4.741, 8.669, 22.26], [8.959, 3.452, 19.658], [5.849, 10.424, 21.976], [3.579, 7.468, 17.618], [2.074, 3.421, 23.362], [5.855, 6.92, 21.962], [9.709, 8.629, 20.206], [6.292, 8.821, 13.298], [2.046, 1.634, 19.359], [0.597, 1.45, 17.756], [1.526, 4.024, 14.522], [0.107, 8.111, 12.544], [6.322, 5.808, 15.341], [2.564, 0.906, 11.83], [7.393, 8.585, 19.019], [10.189, 4.819, 13.663], [9.405, 7.222, 17.938], [2.965, 0.79, 9.835], [8.2, 4.915, 15.588], [0.368, 0.019, 14.257], [2.394, 8.533, 14.564], [2.402, 9.201, 11.876], [5.218, 2.208, 13.346], [2.128, 0.515, 16.167], [9.182, 6.287, 12.413], [0.536, 5.428, 18.149], [8.139, 0.142, 19.497]]}, "structure_after_r2SCAN": {"cell_angstrom": [10.5, 10.5, 29.0], "elements": "Si Si Si O Si O Si O O O O Si Si Si Si O O Si O Si Si O O Si O Si O O Si O O Si O Si O Si Si O Si Si Si O O O O O O O O Si O O O O Si O O O O O O O O O O O O O O O O O O Hf Hf O O O O O O O O O Hf O O O O O O O O Hf O O O Hf O Hf O O Hf O Hf Hf Hf O O O Hf O O Hf Hf O O Hf O O Hf Hf O O O Hf Hf O O Hf Hf O Hf O O O O Hf Hf O O Hf O O O O Yb Yb O Lu Yb O O O O O O O O Lu O Lu Yb Lu", "tags": "10111100011101110101110110100110100001000111000001010100100100000101011121111211211122212221211122121122112222222211222211212111121121211212122111111111111111111111", "positions_angstrom": [[0.73, 9.112, 11.463], [4.583, 10.281, 6.124], [3.967, 5.741, 13.322], [8.83, 2.298, 12.003], [4.486, 6.234, 10.43], [8.326, 3.913, 10.059], [7.96, 3.932, 8.51], [3.571, 0.845, 5.367], [2.392, 4.998, 7.629], [0.22, 2.383, 15.71], [5.726, 6.924, 9.652], [9.381, 5.532, 15.05], [2.43, 1.911, 5.884], [4.082, 3.576, 16.471], [4.885, 3.083, 10.437], [4.043, 0.37, 13.068], [4.439, 0.126, 7.727], [1.032, 1.238, 14.898], [9.932, 1.533, 7.383], [7.786, 3.478, 11.506], [7.221, 9.992, 13.673], [4.989, 4.519, 13.746], [4.771, 2.489, 8.905], [9.082, 0.787, 11.424], [3.852, 2.631, 11.596], [3.667, 1.329, 8.529], [3.086, 6.546, 9.737], [2.744, 3.464, 5.455], [8.448, 7.494, 6.681], [4.411, 5.084, 19.997], [0.15, 0.217, 11.557], [3.612, 7.319, 6.412], [0.367, 8.646, 9.978], [7.721, 10.218, 5.943], [0.664, 5.128, 5.763], [2.115, 6.365, 8.46], [6.062, 6.389, 8.15], [6.298, 2.708, 11.317], [2.249, 4.91, 6.004], [8.604, 1.15, 8.236], [9.87, 1.815, 5.779], [4.689, 2.33, 15.596], [8.976, 6.834, 10.436], [4.364, 6.924, 14.387], [9.361, 3.34, 5.442], [0.924, 1.578, 5.314], [7.606, 2.42, 8.052], [9.434, 7.773, 7.959], [8.337, 8.736, 5.641], [10.035, 7.36, 9.378], [4.711, 6.505, 7.29], [4.384, 9.504, 15.365], [7.852, 10.403, 7.556], [9.196, 7.125, 14.632], [9.651, 4.77, 6.185], [9.295, 4.494, 7.758], [0.652, 6.236, 9.078], [6.132, 10.405, 5.598], [3.072, 6.178, 5.355], [7.614, 4.788, 12.383], [4.128, 8.732, 5.825], [7.008, 7.414, 7.375], [8.808, 6.131, 5.851], [6.715, 4.896, 8.14], [2.352, 7.602, 7.421], [8.122, 10.331, 12.328], [8.712, 0.802, 5.2], [8.818, 0.814, 9.819], [2.51, 1.845, 7.511], [4.393, 6.694, 11.984], [4.822, 4.669, 10.346], [1.825, 2.051, 13.72], [8.282, 1.724, 23.66], [5.702, 4.027, 18.808], [5.356, 0.484, 16.189], [4.101, 10.513, 17.701], [6.964, 2.511, 19.018], [8.252, 3.474, 21.706], [2.103, 4.942, 18.956], [0.164, 5.355, 16.016], [0.597, 8.71, 23.734], [3.939, 8.702, 20.083], [7.192, 5.239, 19.145], [6.911, 0.014, 17.241], [4.406, 5.212, 22.19], [8.285, 8.716, 23.67], [8.249, 10.463, 21.714], [9.408, 10.31, 17.954], [5.526, 3.465, 21.894], [3.036, 1.716, 23.672], [8.254, 6.974, 21.705], [6.454, 0.823, 14.307], [0.282, 6.968, 21.905], [2.798, 3.269, 19.671], [3.98, 3.026, 18.016], [6.494, 7.549, 16.396], [3.037, 8.707, 23.66], [6.996, 6.965, 23.287], [9.544, 5.328, 20.066], [9.662, 5.22, 22.192], [0.604, 8.484, 16.53], [9.356, 1.674, 20.08], [6.99, 3.47, 23.286], [3.002, 6.946, 21.712], [3.081, 6.872, 19.394], [2.699, 9.138, 16.532], [9.662, 8.715, 22.203], [2.996, 10.469, 21.716], [2.997, 3.456, 21.707], [3.035, 5.203, 23.666], [9.662, 1.718, 22.199], [0.595, 1.718, 23.729], [0.592, 5.218, 23.724], [6.993, 10.467, 23.294], [0.149, 8.645, 14.553], [2.465, 5.274, 13.178], [0.274, 3.468, 21.908], [1.746, 10.463, 23.304], [5.846, 8.713, 23.718], [0.275, 10.465, 21.92], [8.085, 7.053, 19.627], [4.01, 8.892, 13.428], [5.841, 5.216, 23.716], [9.993, 3.458, 18.182], [8.282, 5.224, 23.657], [0.115, 8.716, 18.501], [3.273, 0.058, 19.512], [2.78, 4.234, 15.942], [8.189, 9.453, 14.902], [1.745, 6.959, 23.297], [7.836, 8.745, 16.81], [1.728, 9.835, 18.48], [4.405, 1.717, 22.196], [5.358, 4.594, 16.861], [5.843, 1.722, 23.719], [1.163, 7.216, 19.266], [4.268, 1.771, 20.144], [4.413, 8.711, 22.194], [8.653, 3.491, 19.6], [5.521, 10.466, 21.91], [3.305, 7.546, 17.599], [1.746, 3.464, 23.295], [5.528, 6.962, 21.896], [9.431, 8.675, 20.152], [6.078, 8.92, 13.242], [1.757, 1.709, 19.295], [0.304, 1.498, 17.708], [1.297, 4.102, 14.453], [-0.047, 8.173, 12.55], [6.09, 5.866, 15.313], [2.443, 0.99, 11.803], [7.128, 8.617, 18.991], [9.987, 4.964, 13.617], [9.153, 7.26, 17.898], [2.96, 0.798, 9.841], [7.964, 4.991, 15.507], [0.111, 0.068, 14.275], [2.18, 8.609, 14.556], [2.284, 9.258, 11.899], [5.07, 2.28, 13.354], [1.872, 0.571, 16.148], [8.97, 6.396, 12.387], [0.253, 5.472, 18.114], [7.88, 0.151, 19.423]]}, "run_times": ["melt and quench of 2 cells with the learned potential PET-MAD, 64 runs (164 atoms): 2,031 to 5,452 s each on 4 vCPUs (AMD EPYC, Intel Xeon).", "r²SCAN relaxation in VASP, 128 runs (164 atoms): 2,058 to 8,592 s each on 16 vCPUs (AMD EPYC, Intel Xeon).", "HSE06 single point in VASP, 4 runs (164 atoms): 1,301 to 2,022 s each on 16 vCPUs (AMD EPYC, Intel Xeon)."]}